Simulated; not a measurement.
{"formula": "Ca2Os2I", "space_group": "P6_3/mmc", "property": "optical response and colour of a metal", "method": {"name": "r²SCAN+rVV10", "program": "dft", "known_error": "In our tests on 21 metals, its reflectance near 633 nm missed the measured one by 4 percentage points in the median, but by 19 to 28 in copper, TiN and AuAl₂, and in an earlier test by 38 in VN."}, "notes": ["The spectrum is that of independent particles, without local fields or spin–orbit coupling. The free electrons' damping isn't calculated, but taken as 0.1 eV. The transitions between bands are smeared by 0.1 eV, and their lifetimes, which would smooth peaks and dips, are left out.", "A reflectance is a flat surface's at normal incidence, and the colour is that of its mirror reflection in daylight. They and ε are means over polarisations. The film is free-standing and has that mean ε, and the sunlight is AM1.5G. The sphere is far smaller than the wavelength, and a value for a range is a mean over photon energy. The dip is the lowest clear local minimum from 390 to 750 nm, and its place is only rough.", "The lowest plasmon is taken as the first energy at which ε₁ rises through zero with an ε₂ under 2, or under 5 if that zero is sharp. The strongest peak of energy loss can lie far higher. Over 8 eV ε₁ often grazes zero, so the plasmon can be many eV wide, and another zero could have counted. Its energy hasn't been tested against measurement."], "structure": {"cell": {"a": 4.127, "c": 17.846}, "sites": [["Ca", "4e", 0, 0, 0.1179], ["Os", "4f", "1/3", "2/3", 0.508], ["I", "2c", "1/3", "2/3", 0.25]], "relaxed_in": "r²SCAN+rVV10", "starting_structure": "a calculated one, made by putting other elements into a structure from the Materials Project or the Crystallography Open Database and relaxing it with the learned potential PET-OMat"}, "values": {"unscreened_plasma_energy_of_free_electrons_eV": 2.25, "least_unscreened_plasma_energy_over_polarisations_eV": 0.12, "polarisation_of_plasmon_and_onset": "across c", "lowest_plasmon_eV": 14.59, "interband_onset_eV": null, "reflectance_percent": {"450 nm": 26, "550 nm": 28, "633 nm": 29, "650 nm": 31}, "permittivity_at_633_nm": {"ε1": 5.1, "ε2": 5.1}, "dip_in_reflectance": {"wavelength_nm": 460, "reflectance_percent": 25}, "interband_ε2": {"0.5 eV": 16, "0.75 eV": 12, "1 eV": 21, "1.25 eV": 17, "1.5 eV": 7.7, "2 eV": 5.5, "3 eV": 5.1, "5 eV": 7.9}, "colour_CIELAB": {"L*": 61, "a*": 0, "b*": 5, "C*": 5}, "sunlight_absorbed_by_an_opaque_piece_percent": 61, "daylight_through_a_10_nm_film_percent": 57, "width_of_hyperbolic_range_eV": 0.0, "absorption_of_a_small_sphere_in_water_um2_per_um3": {"400 to 700 nm": 14, "700 to 1350 nm": 6.8}, "mean_interband_ε2_from_800_to_2500_nm": 15}, "ground_state": {"method": "r²SCAN+rVV10", "program": "dft", "energy_above_hull_meV_per_atom": 0, "magnetic_order": "none"}, "notes_on_the_results": {"notes": ["The free electrons' plasma energy is 2.25 eV (2.8 across c and 0.1 along c). The plasmon is given for light polarised across c, where the crystal conducts best. That polarisation's ε₁ first rises through zero at 0.61 eV, but with an ε₂ of 23 that is too damped to count as a plasmon. The lowest zero that is sharp, or has little loss, is the plasmon at 14.59 eV.", "Up to 8 eV, the mean ε₂ of the transitions between bands has local peaks of 27 at 1.1 eV, 11 at 3.5 eV and 9.0 at 6.4 eV. For light polarised across c, the ε₂ of the transitions between bands is already over 1 at 0.3 eV, the lowest energy that is looked at, so no onset is given. A clear window, in which it stays under 1 just above the plasmon, is looked for only where the plasmon lies under 5 eV.", "Between 0.5 and 5 eV, a small sphere of it in water absorbs with its most prominent peak at 2.56 eV, where its cross-section for each volume is 18 μm² per μm³ and ε is 1.7 + 5.8i for the polarisation that absorbs most. By 5 eV that cross-section has risen further, to 50. The sphere's plasmon needs ε₁ near −3.5 and a small ε₂.", "From 6.39 eV to 7.83 eV, ε₁ is negative for one polarisation and positive for another, and that is the widest of several such stretches. But to count as hyperbolic it has to be larger in size than ε₂ in both, and no such range is 0.05 eV wide. Within that stretch it comes nearest at 7.24 eV, where ε is −1.6 + 5.1i across c and 1.4 + 5.2i along c."]}, "run_times": {"this_property": ["r²SCAN+rVV10 single point with independent-particle optics (10 atoms, 363 k-points, 183 bands, k·p interpolation between the k-points): 7.0 min on 4 vCPUs (Intel Xeon)."]}}